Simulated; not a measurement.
{"formula": "K2IrTa3O12", "space_group": "R-3m", "property": "Bader charges", "method": {"name": "r²SCAN, with Bader's analysis of the density", "program": "our DFT code", "known_error": "In our tests on over 100 crystals, our DFT code's and VASP's mean charges of an element differed by 0.01 e in the median, and by about 0.3 e at most, in perchlorates, where our DFT code's match a calculation with all the electrons."}, "notes": ["Sites are numbered by element in the order of the structure's list, and are given only where an element's atoms differ by 0.05 e or more.", "A Bader charge is not an oxidation state: in a salt it's usually smaller, and in an alloy it also counts how the atoms share the space.", "Our own script averages the atoms' charges, and gives any maximum of the density on a bond between two like atoms of a non-metal or metalloid to those atoms.", "Electrons between the atoms, as in an electride, count as an atom's unless the density has a maximum there.", "The values leave out spin–orbit coupling.", "The remaining notes are on the crystal's structure and ground state.", "Without a U, r²SCAN can turn an insulating oxide or halide with moments into a metal.", "The magnetic orders were compared without spin–orbit coupling, which is strong on Ir, and can change which is lowest.", "r²SCAN can give a metal moments that are too large, or that the real one lacks, and can choose the wrong order."], "caution": "The crystal's structure or ground state is in some doubt; see the notes after the results.", "structure": {"cell": {"a": 7.358, "c": 17.854}, "sites": [["K", "6c", 0, 0, 0.3922], ["Ir", "3a", 0, 0, 0], ["Ta", "9d", 0.5, 0, 0.5], ["O", "18h", 0.1213, 0.8787, 0.94], ["O", "18h", 0.1266, 0.8734, 0.1887]], "relaxed_in": "r²SCAN", "starting_structure": "a calculated one from the Alexandria database"}, "values": {"mean_charges_e": {"K": 0.93, "Ir": 2.52, "Ta": 3.06, "O": -1.13}, "charges_of_unlike_sites_e": {"O1": -1.02, "O2": -1.24}, "mean_basin_volumes_Å3": {"K": 24.5, "Ir": 10.0, "Ta": 8.9, "O": 15.7}}, "ground_state": {"method": "r²SCAN", "program": "our DFT code", "energy_above_hull_meV_per_atom": 85, "magnetic_order": "ferromagnetic", "kind_of_order_is_decided_in_this_method": false}, "notes_on_the_results": {"notes": ["The remaining notes are on the crystal's structure and ground state.", "The magnetic order is undecided, since the lowest states are too close to rank with confidence.", "The Ir ions lie on a symmetry axis and, by a rough count from the net moment, may have their d level partly filled. Uniform strains that split it led to no clearly lower state, but no run started from a Jahn–Teller distortion that alternates from ion to ion. So r²SCAN could have missed a gap that needs such a distortion, or an order of the orbitals or charges.", "The ground state's Fermi level lies about 0.2 eV below a gap of about 0.4 eV, with 1 hole between them for every 18 atoms.", "Spin–orbit coupling takes the ground state's density of states at the Fermi level from 0.29 to 0.15 per eV per atom."]}, "run_times": {"this_property": ["Our DFT code, r²SCAN single point with Bader charges (18 atoms, 8×8×8 k-mesh, spin-polarised): 52 s on 16 vCPUs (Intel Xeon)."]}}